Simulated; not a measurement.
{"formula": "CuIn2PSe2", "space_group": "I-4m2", "property": "Pockels effect", "method": {"name": "r²SCAN perturbation theory for χ⁽²⁾, the Raman tensors and the Born charges, and r²SCAN+rVV10 finite displacements for the vibrations at Γ, in a clamped cell at 0 K and at low optical frequency", "program": "The DFT code, with our own scripts for combining those by Veithen, Gonze and Ghosez's formula", "known_error": "The error of these figures isn't known, since our tests against measurement counted no such run."}, "notes": ["Copper's filled 3d levels lie too high in r²SCAN, which often makes the gap far too narrow, so the electrons' response may be several times too large.", "The remaining notes are on the crystal's structure and ground state.", "r²SCAN+rVV10 puts Cu's and Ag's filled d levels too high, so such a compound's gap is typically 0.6 to 1.1 eV too narrow, and can close."], "caution": "Some of these results are doubtful; see the notes after them.", "values": {"largest_r_pm_per_V": null, "largest_n3r_pm_per_V": null, "largest_n3r_over_the_permittivity_along_the_field_pm_per_V": null}, "structure": {"cell": {"a": 4.131, "c": 17.335}, "sites": [["Cu", "2a", 0, 0, 0], ["In", "4e", 0, 0, 0.3352], ["P", "2c", 0, 0.5, 0.25], ["Se", "4f", 0, 0.5, 0.5722]], "relaxed_in": "r²SCAN+rVV10", "starting_structure": "a calculated one, made by putting other elements into a structure from the Materials Project or the Crystallography Open Database and relaxing it with the learned potential PET-OMat"}, "ground_state": {"method": "r²SCAN+rVV10", "program": "dft", "energy_above_hull_meV_per_atom": 12, "magnetic_order": "none"}, "notes_on_the_results": {"notes": ["This run failed a check, so its figures are only in these notes, as calculated, and aren't given as values. In r²SCAN+rVV10 the gap is only 0.12 eV, under our limit of 0.3 eV, below which a response of third order may be far off. In r²SCAN+rVV10 the least direct gap is only 0.12 eV, under our limit of 0.7 eV, below which a response of third order depends strongly on the gap, and may not be converged. In r²SCAN+rVV10 the least direct gap is only 0.12 eV, under our limit of 0.3 eV, below which the response to a field may not be converged.", "The electrons' response keeps r²SCAN's own gap, which is about 0.1 eV on its k-mesh, though a mesh can miss the band edges. The cell is clamped, as above its acoustic resonances, so the part that a piezoelectric strain adds is left out.", "r in pm/V, with its electrons' and its ions' parts in brackets, and x, y and z along a, b and c: r₁₃ = −15.0 (−15.3, +0.21), r₅₁ = −13.9 (−14.7, +0.77), and symmetry gives the rest.", "The largest coefficient for any polarisation of the light and direction of the field is 16.5 pm/V, for light polarised at θ = 57° from z and φ = 0° from x, and a field at θ = 50° from z and φ = 0° from x. The clamped permittivity along that field is 14.8.", "Of that coefficient, taken as positive, the electrons give +17.2 pm/V and the ions −0.63. The ions' largest parts come from the vibrations at 200 cm⁻¹ (−1.28 pm/V, with its kinetic energy 67% on Se and 29% on In) and 181 cm⁻¹ (+1.16 pm/V, with 53% on Se and 42% on Cu).", "The electrons' refractive index n at low frequency is 3.436 for light polarised across c and 3.503 along it. A field E changes the refractive index n by −n³rE/2.", "The product n³r reaches 683 pm/V, for about the same light and field as r.", "The ratio of n³r to the clamped permittivity along the field reaches 46.0 pm/V, for about the same light and field as r."]}, "run_times": {"this_property": ["r²SCAN DFPT Raman tensors and χ⁽²⁾ with their ground state (6 atoms, 64 k-points, 4,096-point k-mesh for the density and further k-points of its own for the field's response): 12 min on 16 vCPUs (AMD EPYC).", "r²SCAN+rVV10 finite-difference Γ-point phonons with their ground state (6 atoms, 243 k-points): 38 s on 16 vCPUs (AMD EPYC).", "r²SCAN DFPT permittivity and Born charges with their ground state (6 atoms, 243 k-points, 6,561-point k-mesh for the density and further k-points of its own for the field's response): 49 s on 16 vCPUs (AMD EPYC).", "Together these used 3.7 vCPU-hours."]}}